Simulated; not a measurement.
{"formula": "NaVO2F2", "space_group": "P2_1", "property": "point defect", "of": {"defect": "F vacancy", "site": ["F", "2a", 0.3587, 0.4985, 0.2423]}, "method": {"name": "r²SCAN supercell at one k-point, searched from several starting structures in PBEsol, corrected for its size, and set against HSE06's band edges", "program": "VASP 6.6.1, with our DFT code for the band edges and the permittivity, and pydefect 0.10.1 for the correction", "known_error": "Seven anion vacancies' levels were 0.6 eV from measured ones on average; formation energies were 0.5 eV off for Schottky and Frenkel pairs, nearly all in halides, and a like calculation of neutral oxygen vacancies was 0.8 eV off."}, "notes": ["In such a compound of V, HSE06's gap may be too wide as well as too narrow, and the levels' depths err with it. The edges' error also passes into the formation energies of charged states, and of those with a shallow or localised carrier.", "The remaining notes are on the crystal's structure and ground state.", "In a chromate or an alkali metal's vanadate, the gap in r²SCAN can be too wide, as four were by 15 to 23% in our tests."], "caution": "Some of these results are doubtful; see the notes after them.", "structure": {"cell": {"a": 6.38, "b": 3.532, "c": 7.151, "beta": 109.55}, "sites": [["Na", "2a", 0.1294, 0, 0.2143], ["V", "2a", 0.3638, 0.0394, 0.7854], ["O", "2a", 0.2162, 0.0427, 0.5582], ["O", "2a", 0.4065, 0.5116, 0.8598], ["F", "2a", 0.1237, 0.9988, 0.8873], ["F", "2a", 0.3587, 0.4985, 0.2423]], "relaxed_in": "r²SCAN", "starting_structure": "a measured one from the Crystallography Open Database"}, "values": {"host_band_gap_eV": 3.86, "stable_charges": [1, 0], "further_charges_may_be_stable": true, "transition_levels": [{"charges": "+1/0", "above_valence_band_eV": 2.5, "below_conduction_band_eV": 1.36, "kind": "electron localised at the defect"}], "formation_energy_with_fermi_level_at_valence_band_top_eV": {"+1": -2.03, "0": 0.47}, "formation_energy_with_fermi_level_in_mid_gap_eV": -0.1, "growth_for_these_energies": {"favours_the_defect": "most", "chemical_potentials_from_elements_at_0_K_eV": {"F": -2.92}, "in_equilibrium_with": ["solid V₆O₁₃ from the Materials Project", "solid Na₅V₁₂O₃₂ from the Materials Project", "solid Na₂VOF₄ from the Materials Project"]}, "opposite_growth": {"chemical_potentials_from_elements_at_0_K_eV": {"F": -2.58}, "in_equilibrium_with": ["O₂ gas at 1000 K and 1 bar", "solid NaVOF₄ (structure by analogy)"], "adds_to_formation_energy_eV": 0.34}, "unpaired_electrons": {"+1": 0, "0": 1}, "capture_of_a_carrier": {"charge_before": 0, "captures": "hole", "zero_phonon_line_eV": 2.51, "relaxation_energy_eV": 0.83, "mean_phonon_energy_meV": 86, "huang_rhys_factor": null, "classical_barrier_to_nonradiative_capture_eV": 0.84, "emission_peak_if_radiative_eV": 1.67, "emission_width_at_300_K_eV": 0.65}}, "ground_state": {"method": "r²SCAN", "program": "our DFT code", "energy_above_hull_meV_per_atom": 0, "magnetic_order": "none"}, "notes_on_the_results": {"notes": ["Charges from +1 to −1 were calculated, in a supercell of 72 atoms whose images lie 9.5 Å apart. There, at one mean-value k-point, away from Γ, VASP relaxed six defect structures with PBEsol, and then, with r²SCAN, the best at each charge that the defect held. A relaxation stops, often at its first step in the second functional, once it is predicted to gain under 4 meV more in the first or 8 meV in the second, and that gain is counted. One that runs out of steps may have up to 50 meV left. The size correction (after Kumagai and Oba) uses a static permittivity of 6 to 23 by axis. Of two sites it is on the one that is lowest at a charge of +1, by 0.08 eV in PBEsol. Its other charges were started only there, and on another site its levels may differ.", "Aligned by the mean electrostatic potential, HSE06's valence-band top lies 0.72 eV below r²SCAN's, and its conduction-band bottom 0.56 eV above r²SCAN's, whose gap is 2.57 eV with the supercell's settings. Unless it is said below, a deep level stays put while those edges move, so its depth changes by that edge's shift.", "At the level (+1/0) the electron is localised on a single V (one with 2 F and 4 O neighbours). Its energy is taken from the orbital that it fills, in the distorted cell with that orbital empty, since r²SCAN would spread it out, and moves with the conduction-band bottom from r²SCAN to HSE06. It isn't known whether the defect can turn negative, since no starting structure put a second electron into the first one's distortion.", "At a charge of +1, its nearest V (at first 1.85 Å away) moves about 0.25 Å outwards, and its nearest Na (at first 2.26 Å away) moves about 0.1 Å outwards. At a charge of 0 the defect has the localised electron. 79% of its orbital is on one V, with 8% on another V nearby. The first V's 4 bonds to O, of 1.60 to 2.35 Å, lengthen by between 0.00 and 0.13 Å, and its 2 bonds to F, of 1.84 to 1.91 Å, lengthen by 0.03 Å. Farther out, one O at 4.24 Å moves most, by 0.38 Å.", "At a charge of 0 the defect can capture a hole from the valence-band top, which frees 2.51 eV. The atoms then move, by 3.1 amu^½ Å in mass-weighted distance, and give 0.83 eV to phonons, so the emission peaks at 1.67 eV. Of that relaxation, 0.41 eV is the correction for the cell's size, mostly for the ions' polarisation beyond it. The motion and its forces are only those within the cell. By the forces that set off that motion, the phonons' mean energy is 86 meV, and so the Huang–Rhys factor is 9.6. That makes the band 0.63 eV wide at half its height in the cold, and 0.65 eV at 300 K. The two states' parabolas cross 0.84 eV up, which is the classical barrier to capture without light. Any error in HSE06's gap passes into these energies. Stiff modes rule the phonons' mean energy, and far softer ones the atoms' motion, so that Huang–Rhys factor can't be trusted. The hole is taken from its band's edge, though by this method it first traps itself in this crystal, by 0.88 eV, which would lower the zero-phonon line by as much. In our tests in GaN, this method's emission peaks were 0.15 to 0.9 eV too low.", "With the Fermi level at the valence-band top, O on F's site and a distant vacancy of O together cost 4.1 eV less, so there this vacancy may turn into such a pair. By this method an electron also traps itself in the perfect crystal, by 0.77 eV, so no more than the rest of its depth binds it to the defect.", "F₂ and O₂ are taken as no richer than at 1000 K and 1 bar, and all else is at 0 K. With the Fermi level less than 2.03 eV above the valence-band top its energy is below zero, so it would form until it had pushed the Fermi level back."]}, "run_times": {"this_property": ["Our DFT code, r²SCAN single point (12 atoms, 60 k-points): 9 s on 4 vCPUs (AMD EPYC).", "Our DFT code, HSE06 single point with band energies (12 atoms, 60 k-points, bands at 4 k-points): 59 s on 16 vCPUs (AMD EPYC).", "Our DFT code, r²SCAN single point with band energies (12 atoms, 128 k-points, bands at 4 k-points): 13 s on 4 vCPUs (AMD EPYC).", "Our DFT code, r²SCAN DFPT Γ-point phonons, permittivity and Born charges with their ground state (12 atoms, 60 k-points, further k-points of its own for the field's response): 30 s on 16 vCPUs (AMD EPYC).", "pydefect, finite-size charge corrections, 8 runs: 2 to 4 s each on 4 vCPUs (AMD EPYC), summing to 23 s.", "Its runs, timed or not, include those on the perfect crystal, and any on an element, but not those behind its hull of competing phases."]}}